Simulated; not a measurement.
{"formula": "InCrBr3", "space_group": "P2_1/c", "property": "electric field gradients and quadrupole couplings", "method": {"name": "r²SCAN+U+rVV10 (U = 1 eV on Cr)", "program": "dft", "known_error": "In our tests on 74 crystals, none a known magnet or with a U, 83 quadrupole couplings lay typically 10% from the measured ones, but small ones can be far off, and in four salts with nearly degenerate d orbitals Fe's Mössbauer splittings were mostly 1.6 to 3 times too large."}, "notes": ["The gradients are for atoms at rest. Vzz is the tensor's principal value of largest size. A coupling is the size of eQVzz/h, for the isotope's tabulated quadrupole moment Q (Stone, IAEA, INDC(NDS)-0833, 2021). A site's number counts its element's sites in the structure's order.", "Spin–orbit coupling is left out, which can move the gradients at and beside In. In our tests it moved some heavy elements' by next to nothing, and Bi's in Bi₂Se₃ by over half.", "The gradients are those of the magnetic state, whose order, uneven filling of the orbitals or slight distortion can give a site a gradient or an asymmetry that the structure's symmetry forbids. Where it makes a site's atoms differ, the largest is given. An NQR line leaves out the hyperfine field of that order, which would split it.", "The remaining notes are on the crystal's structure and ground state.", "In our tests on five chlorides and bromides, the gap in r²SCAN with a U was up to 1.5 eV too narrow.", "r²SCAN+U+rVV10 can choose the wrong magnetic order, or give one to a crystal that really has none."], "caution": "The crystal's structure or ground state is in some doubt; see the notes after the results.", "structure": {"cell": {"a": 4.093, "b": 14.854, "c": 9.329, "beta": 94.19}, "sites": [["In", "4e", 0.2374, 0.169, 0.4625], ["Cr", "4e", 0.2395, 0.5512, 0.6588], ["Br", "4e", 0.208, 0.1027, 0.0321], ["Br", "4e", 0.2578, 0.7051, 0.7744], ["Br", "4e", 0.2925, 0.5064, 0.1702]], "relaxed_in": "r²SCAN+U+rVV10 (U = 1 eV on Cr)", "starting_structure": "a calculated one from the Materials Project"}, "values": {"sites": {"In": {"Vzz_1e21_V_per_m2": -3.13, "asymmetry": 0.35, "isotope": "115In", "quadrupole_coupling_size_MHz": 58.4, "highest_NQR_line_MHz": 9.64}, "Cr": {"Vzz_1e21_V_per_m2": -5.71, "asymmetry": 0.02, "isotope": "53Cr", "quadrupole_coupling_size_MHz": 20.7, "highest_NQR_line_MHz": 10.3}, "Br1": {"Vzz_1e21_V_per_m2": -12.7, "asymmetry": 0.33, "Vzz_axis": "at 87° to its shortest bond (to Cr)", "isotope": "79Br", "quadrupole_coupling_size_MHz": 94.6, "highest_NQR_line_MHz": 48.2}, "Br2": {"Vzz_1e21_V_per_m2": 11.0, "asymmetry": 0.78, "Vzz_axis": "towards a neighbouring Cr", "isotope": "79Br", "quadrupole_coupling_size_MHz": 81.9, "highest_NQR_line_MHz": 44.9}, "Br3": {"Vzz_1e21_V_per_m2": 13.4, "asymmetry": 0.66, "Vzz_axis": "towards a neighbouring Cr", "isotope": "79Br", "quadrupole_coupling_size_MHz": 100, "highest_NQR_line_MHz": 53.6}}}, "ground_state": {"method": "r²SCAN+U+rVV10", "program": "dft", "energy_above_hull_meV_per_atom": 3, "magnetic_order": "antiferromagnetic"}, "notes_on_the_results": {"notes": ["By Löwdin's projections, Br1's p orbital along the axis of Vzz holds 1.90 electrons, and the two across it 1.77 each on average; Br2's p orbital along the axis of Vzz holds 1.75 electrons, and the two across it 1.82 each on average; Br3's p orbital along the axis of Vzz holds 1.74 electrons, and the two across it 1.84 each on average. These counts move charge from anions to cations, so they compare only between sites with like neighbours, and to about 0.03 electron. In our tests an imbalance of under 0.2 electron followed the gradient poorly.", "The remaining notes are on the crystal's structure and ground state.", "The electrons with a U may settle in several states, and this is the lowest that a search found in this cell."]}, "run_times": {"this_property": ["r²SCAN+U+rVV10 single point with electric field gradients (40 atoms, 40 k-points, spin-polarised): 78 s on 16 vCPUs (AMD EPYC).", "r²SCAN+U+rVV10 single point (40 atoms, 40 k-points, spin-polarised): 96 s on 16 vCPUs (AMD EPYC).", "Together these used 46 vCPU-minutes."]}}